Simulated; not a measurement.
{"formula": "ZnSnAs2", "space_group": "I-42d", "property": "a calculation that gave no result", "of": "the electronic and static permittivities, Born charges and optical vibrations at Γ", "method": {"name": "the dielectric response, starting from the crystal as relaxed in B3LYP", "program": "our DFT code", "in_general": "Perturbation theory gives the electronic permittivity and, except in most magnets, the Born charges. Where it can't take the ground state's functional, another stands in. Harmonic vibrations give the ions' part. Against measurements, r²SCAN's electronic permittivity was typically 5% off (HSE06's 2%), at worst 31% high or 66% low, and the top frequency 3%. Across 120 crystals, r²SCAN's static permittivity was typically 4% off below 20, and 21% above. Our DFT code gives the electrons' response and force constants. A repeat uses VASP. Our own scripts take slopes where runs give only forces or Berry phases, impose symmetry and sum rules, find the modes, and apply Gonze and Lee's formulas."}, "notes": ["Its times may leave out other runs that it had begun."], "structure": {"cell": {"a": 5.98, "c": 11.973}, "sites": [["Zn", "4a", 0, 0, 0], ["Sn", "4b", 0, 0, 0.5], ["As", "8d", 0.2308, 0.25, 0.125]], "relaxed_in": "B3LYP", "starting_structure": "a measured one from the Crystallography Open Database"}, "notes_on_the_results": {"notes": ["It stopped with an error."]}, "run_times": {"this_calculation": ["Our DFT code, B3LYP DFPT Γ-point phonons with their ground state, stopped by an error (8 atoms, 32 k-points): 1.7 min on 16 vCPUs (AMD EPYC).", "Our DFT code, B3LYP single point (8 atoms, 36 k-points): 76 s on 16 vCPUs (AMD EPYC).", "Our DFT code, B3LYP DFPT permittivity and Born charges with their ground state, stopped by an error (8 atoms, 36 k-points): 1.8 min on 16 vCPUs (AMD EPYC).", "Together these used 77 vCPU-minutes."]}}